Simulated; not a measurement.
{"formula": "Sr2ScSb2", "space_group": "Ibam", "property": "effective masses", "method": {"name": "r²SCAN+rVV10 without spin–orbit coupling or phonons, as the bare bands' conductivity masses, averaged over each edge's carriers at 300 K", "program": "The DFT code and BoltzTraP2 26.3.1", "known_error": "Our tests don't cover masses that fail their checks, or that are from a gap under 0.1 eV."}, "notes": ["Carrier masses, by BoltzTraP2 on the DFT code's bands in r²SCAN+rVV10 without spin–orbit coupling, whose gap is 0.10 eV. They are averaged over the carriers in all of a band edge's valleys at 300 K, with one relaxation time. The figures in these notes are only a guide, and aren't given as values.", "Values are capped at 50 mₑ. A heavier mass is only rough, and the interpolation's noise can make it far too light.", "The remaining notes are on the crystal's structure and ground state.", "r²SCAN+rVV10 can choose the wrong magnetic order, or give one to a crystal that really has none."], "caution": "Some of these results are doubtful; see the notes after them.", "structure": {"cell": {"a": 7.57, "b": 13.658, "c": 6.709}, "sites": [["Sr", "8j", 0.173, 0.3545, 0], ["Sc", "4a", 0, 0, 0.25], ["Sb", "8j", 0.2336, 0.1137, 0]], "relaxed_in": "r²SCAN+rVV10", "starting_structure": "a calculated one from the Alexandria database"}, "values": {"electron_mass_mₑ": null, "hole_mass_mₑ": null}, "ground_state": {"method": "r²SCAN+rVV10", "program": "dft", "energy_above_hull_meV_per_atom": 74, "magnetic_order": "antiferromagnetic"}, "notes_on_the_results": {"notes": ["Electrons: 0.17 mₑ along c, 0.48 along b and 0.97 along a, with a harmonic mean of 0.33. Their density-of-states mass, with all bands and valleys, is 0.40 mₑ. At the edge's own wavevector, the next band of its spin lies 0.16 eV higher. Among the states within 0.1 eV of the edge, that vertical distance falls to about 0.09 eV.", "Holes: 0.99 mₑ along a, 3.51 along c and 680 along b, with a harmonic mean of 2.32. Their density-of-states mass, with all bands and valleys, is 4.47 mₑ. At the edge's own wavevector, the next band of its spin lies 0.19 eV lower. Among the states within 0.1 eV of the edge, that vertical distance falls to zero.", "The magnetic cell is twice as large as the crystal's primitive cell. That folds the bands, so the next band can be the same one, brought from another wavevector.", "With a gap under 0.1 eV the masses are unsure, since a slight error in the levels could close it, or change a light mass greatly.", "The remaining notes are on the crystal's structure and ground state.", "Calculated moments can open a gap as narrow as this crystal's in one that is really a metal, as r²SCAN's do in TaSe₂, though a real gap may also be wider."]}, "run_times": {"this_property": ["r²SCAN+rVV10 single point with band energies, 7 runs (20 atoms, 128 k-points, spin-polarised): from 33 s (bands at 1 k-point) to 5.0 min (bands at 320 k-points) on 16 vCPUs (AMD EPYC), summing to 15 min.", "BoltzTraP2, band interpolation and Boltzmann transport (20 atoms, 12 bands, 511 irreducible k-points): 8 s on 4 vCPUs (Intel Xeon).", "Together these used 3.9 vCPU-hours."]}}